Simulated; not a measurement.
{"material": "amorphous Si₄O₅N₂", "defect": "Cl in place of N", "method": "These results are calculated by density functional theory, in the hybrid HSE06 unless a key names another functional. The film is modelled by 6 periodic cells, with no surface, which were chosen from 32 for a low energy, a wide gap and few dangling bonds. First learned NEP potentials quenched them from the melt at about 4 K/ps and a chosen density, with springs against gas molecules, and the learned PET-MAD-S 1.6 annealed those. r²SCAN then aged each by keeping whichever of over 100 local disturbances lowered it, and r²SCAN+rVV10 relaxed it to zero stress. Plain r²SCAN then relaxed its atoms once more. Each site is a random N atom of a cell. The film only relaxes about the defect, and isn't melted or annealed with it, so an impurity that was there during growth may be bonded otherwise. Our plane-wave PAW DFT code relaxed each charge at fixed volume and spin, first in r²SCAN (500 eV) from distorted starts and from the neighbouring charges' structures, and then in HSE06 (450 eV) from the best of those, at the k-point (¼, ¼, ¼), with Γ too for the band edges. Spin–orbit coupling and zero-point motion are left out. Charged cells have Kumagai and Oba's correction, and vertical levels that of Gake et al., both in our own code, with the film's dielectric constants from perturbation theory in r²SCAN, at Γ in one to three of its cells. A carrier that is trapped away from the defect gets a point charge of its own, even in a neutral cell. Where such a neutral has one pair and no spin, the defect's point charge is shifted by the dipole of the ions' moves. With a distant carrier the correction is rough, and can be off by more than the error stated below.", "known_error": "In our tests, mostly on vacancies, H and main-group guests in oxides and nitrides, a site's thermodynamic level in HSE06 moved by 0.05 eV in VASP at the same structures (root mean square), by 0.2 in a cell four times as large, and by 0.2 with 60% more starts, which moved a mean of six sites by 0.1. Most hardly moved, and a few by 1 eV or more. Those starts moved HSE06's vertical levels by 0.4 eV, and formation energies in both HSE06 and r²SCAN by 0.2, apart from two sites in Si₃N₄. Where we compared them, HSE06's gaps of such cells lay from about 1.5 eV under measured ones (SiO₂ and AlN) to about 1 over (Nb₂O₅), so whether a level near an edge is in a real film's gap isn't settled.", "check_against_measurements": "We found no measured level of an identified defect in an amorphous nitride. In HSE06, eleven vertical levels in amorphous oxides were 0.9 eV from measured absorption, photoemission and detrapping energies (root mean square), which misses our bar of 0.6, though an absorption also has the attraction that these leave out. The error in a change was 1.2 eV, against 2.1 for predicting none. HSE06's thermodynamic levels in two silicate glasses failed against redox potentials in melts: under 80% of pairs were in order, and changes were worse than predicting none. A melt compensates each charge and these cells don't, and the errors follow the defect's charge, by about 1 eV for each unit.", "warnings": ["Some of these results are doubtful; see the notes after them."], "definitions": "A level is the Fermi level at which two relaxed charges are equal in energy, whatever barrier lies between them. A vertical level keeps the atoms of its first charge, and has no attraction between electron and hole. Each method's edges are its own highest filled and lowest empty levels of the same cell with nothing added. They can be tail states, and they and the film's own traps can lie on the miscoordinated atoms that a fast quench leaves. U is the level at which a charge gains an electron less that at which it loses one. It is given only at sites where every carrier is on or beside the defect, so its mean needn't be the difference of the mean levels. A carrier counts as spread if under about half of it lies in a sphere of 15 atoms' volume. So small a cell can't hold a shallow, hydrogen-like state. A state with no unpaired electron is spin-restricted. Each method has its own state of each charge, which is the lowest that it found before any correction, except that one with a spread carrier has to be 0.7 eV lower to count, and one with a carrier trapped elsewhere 0.5 eV. Charges that weren't tried can be lower, as the film itself can trap further carriers. A bond is any contact within 0.45 Å of the covalent radii's sum that no third atom bridges at over 80°. But two cations, or two anions, that have two N or O neighbours in common count as bonded only if they share a filled orbital near the gap. Formation energies have the Fermi level at the method's own valence edge, and exchange atoms with Cl₂ molecules and N₂ molecules. They leave out what the glass itself gained, where undoing the defect shows a gain. An atom's spin or share is that in its Voronoi cell. Where a state lists contacts between the film's cations, two that have an N or O neighbour in common appear only if they share a filled orbital near the gap. A real bond can be missing from that list.", "charges_tried": ["+2", "+1", "0", "−1"], "site": "4 of 6", "place_angstrom": [5.78, 10.94, 4.86], "bonds_of_the_N_that_was_there_in_r2scan": "Si at 1.69, Si at 1.73, Si at 1.74 Å", "the_host_cells_atoms_by_number_of_bonds_in_r2scan": {"N": {"3": 20}, "O": {"2": 50}, "Si": {"4": 40}}, "structure_before_relaxing_made_from_the_r2scan_host": {"lattice_angstrom": [[11.634, 0.081, 0.13], [0.072, 10.887, 0.218], [0.131, 0.229, 11.407]], "positions_angstrom": {"N1": [5.5, 7.4, 11.11], "N2": [0.69, 7.97, 0.64], "N3": [2.12, 9.98, 9.23], "N4": [9.8, 7.62, 12.07], "N5": [10.91, 5.09, 2.33], "N6": [3.94, 0.5, 9.6], "N7": [4.57, 8.75, 9.26], "N8": [9.28, 4.69, 0.34], "N9": [4.95, 4.87, 10.03], "N10": [6.13, 4.45, 7.3], "N11": [11.59, 7.49, 3.46], "N12": [0.51, 0.34, 4.69], "N13": [11.84, 6.14, 11.01], "N14": [1.89, 5.86, 1.93], "N15": [-0.2, 3.01, 0.3], "N16": [7.74, 4.02, 9.64], "N17": [2.92, 6.78, 10.64], "N18": [6.68, 0.52, 10.71], "N19": [10.61, 3.16, 5.19], "O20": [3.92, 6.02, 3.93], "O21": [7.98, 4.08, 4.97], "O22": [8.92, 4.46, 7.3], "O23": [6.73, 4.95, 0.52], "O24": [9.63, 2.28, 8.35], "O25": [8.79, 9.92, 0.2], "O26": [10.57, 6.12, 5.68], "O27": [1.85, 9.17, 4.85], "O28": [2.54, 2.8, 7.56], "O29": [9.46, 2.97, 2.76], "O30": [3.2, 11.35, 3.69], "O31": [6.92, 0.56, 2.13], "O32": [2.06, 4.56, 9.42], "O33": [8.93, 7.74, 4.4], "O34": [6.54, 7.03, 8.44], "O35": [5.43, 2.13, 3.46], "O36": [8.08, 1.61, 4.38], "O37": [3.67, 5.8, 7.96], "O38": [4.35, 5.2, 1.32], "O39": [0.36, 2.37, 2.86], "O40": [11.3, 8.68, 9.73], "O41": [5.16, 6.63, 6.15], "O42": [5.59, 2.44, 9.02], "O43": [0.9, 9.08, 7.18], "O44": [1.57, 0.88, 11.17], "O45": [10.46, 4.46, 9.43], "O46": [3.73, 4.32, 5.83], "O47": [0.88, 5.04, 4.41], "O48": [5.04, 1.81, 0.3], "O49": [1.63, 2.74, 5.1], "O50": [3.3, 9.46, 11.58], "O51": [7.85, 8.63, 2.26], "O52": [4.09, 7.69, 2.33], "O53": [0.49, 4.34, 7.08], "O54": [3.92, 1.74, 5.64], "O55": [10.64, 1.11, 10.55], "O56": [4.25, 10.2, 7.05], "O57": [8.82, 10.91, 9.17], "O58": [4.41, 8.71, 4.84], "O59": [7.68, 6.39, 6.2], "O60": [1.29, 9.88, 2.48], "O61": [11.31, 11.01, 8.44], "O62": [7.36, 8.97, 9.81], "O63": [6.49, 8.84, 6.5], "O64": [10.79, 8.93, 5.56], "O65": [0.68, 2.49, 9.22], "O66": [7.64, 2.49, 0.63], "O67": [10.43, 9.51, 2.14], "O68": [8.31, 6.04, 2.57], "O69": [6.32, 7.25, 3.83], "Si70": [7.95, 4.17, 11.35], "Si71": [6.58, 1.28, 0.72], "Si72": [6.5, 7.27, 6.83], "Si73": [11.42, 4.7, 5.72], "Si74": [4.72, 7.48, 3.86], "Si75": [5.26, 1.36, 10.18], "Si76": [3.51, 6.12, 2.35], "Si77": [9.15, 8.89, 1.35], "Si78": [1.83, 10.48, 3.87], "Si79": [2.94, 2.93, 6.01], "Si80": [4.4, 1.12, 4.25], "Si81": [6.09, 8.05, 9.62], "Si82": [3.78, 10.1, 8.61], "Si83": [0.57, 9.61, 8.66], "Si84": [5.26, 9.67, 5.84], "Si85": [7.92, 10.36, 10.37], "Si86": [3.96, 8.17, 10.79], "Si87": [9.54, 5.86, 1.53], "Si88": [7.63, 4.78, 6.4], "Si89": [11.87, 8.76, 2.27], "Si90": [5.44, 5.73, 11.47], "Si91": [0.53, 9.64, 5.71], "Si92": [7.81, 7.39, 3.3], "Si93": [6.11, 3.98, 9.0], "Si94": [10.92, 4.71, 10.96], "Si95": [0.54, 5.82, 3.02], "Si96": [-0.7, 3.27, 1.98], "Si97": [10.08, 0.9, 9.03], "Si98": [10.47, 7.53, 4.8], "Si99": [3.39, 5.48, 9.53], "Si100": [2.67, 10.72, 10.69], "Si101": [0.36, 1.9, 10.71], "Si102": [11.21, 7.77, 11.09], "Si103": [0.3, 2.05, 4.48], "Si104": [6.72, 1.08, 3.67], "Si105": [1.36, 3.61, 8.29], "Si106": [9.04, 2.97, 4.35], "Si107": [9.17, 3.78, 8.72], "Si108": [1.47, 6.44, 0.34], "Si109": [4.63, 5.24, 6.79], "Cl110": [5.78, 10.94, 4.86]}}, "gap_in_hse06_ev": 5.61, "gap_in_r2scan_ev": 4.63, "levels": [{"charges": "+2/+1", "above_valence_edge_in_hse06_ev": 1.09, "below_conduction_edge_in_hse06_ev": 4.51, "above_valence_edge_in_r2scan_ev": 0.09, "notes_on_hse06": ["Here a carrier lies mainly on the film's atoms beyond the defect's first neighbours at charge +1, in a trap that the film has anyway or that the defect made."]}, {"charges": "+1/0", "above_valence_edge_in_hse06_ev": 0.06, "below_conduction_edge_in_hse06_ev": 5.55, "above_valence_edge_in_r2scan_ev": -0.37, "notes_on_hse06": ["Here a carrier lies mainly on the film's atoms beyond the defect's first neighbours at charge +1 and 0, in a trap that the film has anyway or that the defect made."]}, {"charges": "0/−1", "above_valence_edge_in_hse06_ev": 5.88, "below_conduction_edge_in_hse06_ev": -0.28, "above_valence_edge_in_r2scan_ev": 5.1, "notes_on_hse06": ["Here it lies above the conduction edge, so charge −1 is at best metastable.", "Here a carrier lies mainly on the film's atoms beyond the defect's first neighbours at charge 0, in a trap that the film has anyway or that the defect made."]}, {"charges": "+2/0", "above_valence_edge_in_hse06_ev": 0.58, "below_conduction_edge_in_hse06_ev": 5.03, "above_valence_edge_in_r2scan_ev": -0.14, "notes_on_hse06": ["Here a carrier lies mainly on the film's atoms beyond the defect's first neighbours at charge 0, in a trap that the film has anyway or that the defect made."]}], "vertical_levels": [{"from_charge": "−1", "to_charge": "0", "above_valence_edge_in_hse06_ev": 3.29, "below_conduction_edge_in_hse06_ev": 2.32}], "states_in_hse06": [{"charge": "+2", "unpaired_electrons": 0, "lowest_of_the_charges_tried_at_fermi_levels": "below 0.58 eV", "formation_energy_in_hse06_ev": -0.4, "formation_energy_in_r2scan_ev": 0.94, "correction_included_in_hse06_ev": 1.53, "bonds_of_the_added_Cl": "Si at 2.13, Si at 2.19 Å", "unpaired_electrons_tried_in_either_method": [0], "starts": {"HSE06": 1, "r²SCAN": 7}, "largest_force_ev_per_angstrom": 0.036, "relaxed_positions_of_atoms_that_moved_over_0.15_angstrom": {"N3": [2.07, 9.84, 9.35], "N18": [6.69, 0.58, 10.51], "O31": [6.87, 0.64, 1.96], "O34": [6.68, 6.94, 8.66], "O36": [8.11, 1.75, 4.25], "O38": [4.31, 5.03, 1.31], "O41": [5.02, 6.85, 6.46], "O42": [5.51, 2.48, 8.88], "O48": [5.04, 1.83, 0.13], "O52": [4.08, 7.56, 2.2], "O56": [3.82, 9.67, 7.07], "O57": [8.92, 10.79, 9.15], "O58": [4.33, 8.55, 4.73], "O63": [6.27, 8.77, 6.75], "Si71": [6.58, 1.33, 0.5], "Si72": [6.62, 7.22, 7.1], "Si74": [4.76, 7.39, 3.67], "Si75": [5.23, 1.35, 10.01], "Si76": [3.49, 5.97, 2.31], "Si81": [6.12, 8.0, 9.79], "Si82": [3.68, 9.91, 8.7], "Si84": [4.7, 8.58, 6.28], "Si104": [6.85, 1.33, 3.39], "Si106": [9.12, 3.1, 4.31], "Cl110": [6.14, 10.67, 4.84]}}, {"charge": "+1", "unpaired_electrons": 1, "carriers": "some trapped elsewhere in the film", "formation_energy_in_hse06_ev": 0.69, "formation_energy_in_r2scan_ev": 1.03, "correction_included_in_hse06_ev": 0.45, "bonds_of_the_added_Cl": "Si at 2.00 Å", "shortest_new_or_shortened_unbridged_contacts_between_the_films_cations": ["Si80–Si84 at 2.28 Å"], "atoms_with_most_spin": [{"atom": "N6", "spin": 0.48, "from_the_added_atom_angstrom": 6.4, "bonds": "Si at 1.75, Si at 1.80, Si at 1.82 Å"}, {"atom": "N7", "spin": 0.36, "from_the_added_atom_angstrom": 5.8, "bonds": "Si at 1.71, Si at 1.74, Si at 1.77 Å"}], "other_minima": [{"uncorrected_energy_over_this_in_hse06_ev": 0.77, "unpaired_electrons": 1}, {"uncorrected_energy_over_this_in_hse06_ev": 1.05, "unpaired_electrons": 1}], "unpaired_electrons_tried_in_either_method": [1], "starts": {"HSE06": 3, "r²SCAN": 16}, "largest_force_ev_per_angstrom": 0.016, "relaxed_positions_of_atoms_that_moved_over_0.15_angstrom": {"N3": [1.98, 9.93, 9.4], "N7": [4.56, 8.9, 9.5], "O20": [3.96, 5.82, 3.84], "O21": [8.07, 4.33, 4.95], "O31": [7.12, 0.63, 2.05], "O33": [8.98, 7.55, 4.33], "O34": [6.3, 7.07, 8.46], "O35": [5.61, 1.36, 3.87], "O36": [8.17, 1.88, 4.4], "O38": [4.31, 5.02, 1.24], "O50": [3.27, 9.46, 11.74], "O52": [4.14, 7.49, 2.23], "O54": [3.94, 1.61, 5.79], "O56": [3.69, 9.87, 7.12], "O58": [4.25, 8.51, 4.71], "O59": [7.63, 6.56, 6.33], "O63": [6.02, 8.88, 6.63], "Si72": [6.32, 7.32, 6.85], "Si74": [4.73, 7.29, 3.79], "Si76": [3.52, 5.94, 2.28], "Si80": [4.36, 0.64, 4.58], "Si82": [3.55, 10.01, 8.69], "Si84": [4.73, 9.54, 5.86], "Si86": [3.96, 8.16, 10.99], "Si88": [7.66, 4.94, 6.41], "Si100": [2.57, 10.65, 10.85], "Si104": [7.15, 0.9, 3.65], "Si106": [9.11, 3.2, 4.34], "Cl110": [7.71, 10.09, 4.8]}}, {"charge": "0", "unpaired_electrons": 0, "carriers": "some trapped elsewhere in the film", "lowest_of_the_charges_tried_at_fermi_levels": "above 0.58 eV", "formation_energy_in_hse06_ev": 0.75, "formation_energy_in_r2scan_ev": 0.66, "correction_included_in_hse06_ev": 0.01, "bonds_of_the_added_Cl": "Si at 2.00 Å", "shortest_new_or_shortened_unbridged_contacts_between_the_films_cations": ["Si80–Si84 at 2.28 Å"], "trapped_pairs": [{"what": "a pair of electrons", "mainly_on": [{"atom": "Si84", "share": 0.17, "from_the_added_atom_angstrom": 3.2, "bonds": "O at 1.62, O at 1.65, O at 1.65, Si at 2.28 Å"}, {"atom": "Si80", "share": 0.16, "from_the_added_atom_angstrom": 3.5, "bonds": "O at 1.60, O at 1.61, O at 1.65, Si at 2.28 Å"}]}], "unpaired_electrons_tried_in_either_method": [0, 2], "starts": {"HSE06": 1, "r²SCAN": 15}, "largest_force_ev_per_angstrom": 0.036, "relaxed_positions_of_atoms_that_moved_over_0.15_angstrom": {"N3": [2.0, 9.93, 9.4], "O20": [3.97, 5.83, 3.87], "O21": [8.07, 4.32, 4.96], "O31": [7.14, 0.63, 2.02], "O33": [8.98, 7.56, 4.33], "O34": [6.38, 7.03, 8.47], "O35": [5.61, 1.35, 3.84], "O36": [8.17, 1.87, 4.38], "O52": [4.13, 7.54, 2.31], "O54": [3.97, 1.64, 5.75], "O56": [3.73, 9.99, 7.15], "O58": [4.25, 8.51, 4.78], "O59": [7.63, 6.55, 6.31], "O63": [6.04, 8.88, 6.66], "Si72": [6.34, 7.31, 6.88], "Si74": [4.72, 7.3, 3.85], "Si80": [4.38, 0.63, 4.58], "Si82": [3.6, 10.06, 8.75], "Si84": [4.74, 9.56, 5.92], "Si100": [2.59, 10.71, 10.83], "Si104": [7.15, 0.9, 3.62], "Si106": [9.11, 3.19, 4.34], "Cl110": [7.7, 10.09, 4.79]}}, {"charge": "−1", "unpaired_electrons": 1, "carriers": "on or beside the defect", "formation_energy_in_hse06_ev": 6.64, "formation_energy_in_r2scan_ev": 5.76, "correction_included_in_hse06_ev": 0.27, "bonds_of_the_added_Cl": "Si at 2.10 Å", "shortest_new_or_shortened_unbridged_contacts_between_the_films_cations": ["Si80–Si84 at 2.28 Å"], "atoms_with_most_spin": [{"atom": "Si104", "spin": 0.56, "from_the_added_atom_angstrom": 2.1, "bonds": "O at 1.68, O at 1.78, O at 1.78, Cl at 2.10 Å"}, {"atom": "O36", "spin": 0.12, "from_the_added_atom_angstrom": 2.7, "bonds": "Si at 1.59, Si at 1.78 Å"}, {"atom": "O31", "spin": 0.12, "from_the_added_atom_angstrom": 2.9, "bonds": "Si at 1.58, Si at 1.78 Å"}], "other_minima": [{"uncorrected_energy_over_this_in_hse06_ev": -0.19, "unpaired_electrons": 1, "carriers": "some trapped elsewhere in the film"}], "unpaired_electrons_tried_in_either_method": [1], "starts": {"HSE06": 2, "r²SCAN": 20}, "largest_force_ev_per_angstrom": 0.023, "relaxed_positions_of_atoms_that_moved_over_0.15_angstrom": {"N3": [1.99, 9.87, 9.36], "N6": [3.8, 0.49, 9.55], "N18": [6.56, 0.53, 10.57], "N19": [10.74, 3.28, 5.24], "O20": [3.97, 5.86, 3.86], "O21": [8.16, 4.38, 4.99], "O22": [8.97, 4.62, 7.36], "O26": [10.71, 6.2, 5.74], "O31": [6.59, 0.42, 1.96], "O33": [9.0, 7.56, 4.32], "O35": [5.7, 1.54, 3.97], "O36": [8.25, 1.84, 4.74], "O46": [3.85, 4.2, 5.84], "O48": [4.93, 1.84, 0.15], "O52": [4.14, 7.55, 2.28], "O54": [3.94, 1.59, 5.8], "O56": [3.74, 9.94, 7.08], "O58": [4.3, 8.55, 4.75], "O59": [7.67, 6.59, 6.31], "O63": [6.09, 8.9, 6.65], "Si71": [6.42, 1.24, 0.62], "Si72": [6.37, 7.34, 6.87], "Si73": [11.55, 4.77, 5.75], "Si74": [4.75, 7.33, 3.82], "Si75": [5.15, 1.37, 10.05], "Si80": [4.49, 0.7, 4.57], "Si82": [3.6, 10.02, 8.67], "Si84": [4.83, 9.6, 5.87], "Si88": [7.71, 4.97, 6.43], "Si104": [7.25, 1.1, 3.47], "Si106": [9.14, 3.14, 4.47], "Cl110": [7.63, 10.14, 4.63]}}], "notes_on_the_results": {"warnings": ["HSE06 often shares a hole between two O in silica, as at five of our six sites of Al there, where spin resonance finds it on one.", "In Si₃N₄, in both HSE06 and r²SCAN, a longer search lowered a few sites of defects in place of N by 2 eV or more, as the network rebonded about them, so these formation energies are the least settled."]}}